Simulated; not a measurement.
{"formula": "Ba4MnGa2S6F4", "space_group": "Cmce", "property": "a calculation that gave no result", "of": {"calculation": "the electrons' response", "settings": {"functional": "hse06"}}, "method": {"name": "the electrons' response in HSE06, for the crystal as relaxed in r²SCAN", "program": "dft"}, "notes": ["The remaining notes are on the crystal's structure and ground state.", "r²SCAN can choose the wrong magnetic order, or give one to a crystal that really has none."], "caution": "The crystal's structure or ground state is in some doubt; see the notes after the results.", "structure": {"cell": {"a": 18.794, "b": 6.157, "c": 12.826}, "sites": [["Ba", "16g", 0.1724, 0.2341, 0.3744], ["Mn", "4a", 0, 0, 0], ["Ga", "8f", 0, 0.1438, 0.6737], ["S", "8f", 0, 0.2305, 0.3431], ["S", "16g", 0.1, 0.2235, 0.1029], ["F", "8d", 0.2475, 0, 0], ["F", "8e", 0.25, 0.4827, 0.25]], "relaxed_in": "r²SCAN", "starting_structure": "a measured one from the Crystallography Open Database"}, "ground_state": {"method": "r²SCAN", "program": "dft", "energy_above_hull_meV_per_atom": 0, "magnetic_order": "antiferromagnetic"}, "notes_on_the_results": {"notes": ["It was stopped before it finished.", "The remaining notes are on the crystal's structure and ground state.", "Without a U, the gap in r²SCAN of a compound with moments on an open d shell can be several times too narrow."]}, "run_times": {"this_calculation": ["HSE06 single point (68 atoms, 4 k-points, spin-polarised): 3.4 min on 16 vCPUs (AMD EPYC).", "HSE06 DFPT permittivity and Born charges with their ground state, unfinished (68 atoms, 4 k-points, spin-polarised): 10 h on 32 vCPUs (AMD EPYC).", "Together these used 321 vCPU-hours."]}}